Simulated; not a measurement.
{"formula": "CuS2O7", "space_group": "P-1", "property": "relaxed structure and formation energy", "method": {"name": "r²SCAN+U (U = 3 eV on Cu)", "program": "dft", "known_error": "On oxides, oxysalts and halides of mono- and divalent Cu in our tests, each left out of the fit of its elements' energies, it missed measured formation enthalpies by 0.02 eV per atom on average. Its competing phases and elements may have used one too. Put on one zero, their energies agreed within 0.13 meV per atom in nine of ten, but about one magnetic run in fifty ended in another state."}, "notes": ["The hull is built from a list of measured and predicted phases of these elements, in the same method. Most of those were relaxed by a learned potential and then loosely by DFT, which in a few left the potential's cell as it was.", "The energies of the metals with a U, and of O₂, F₂ and Cl₂, each have a shift that is fitted to measured formation enthalpies.", "A label such as Cu1 counts that element's sites, in the structure's order.", "The formation energy is relative to Cu's fitted energy, orthorhombic S₈ and O₂'s fitted energy.", "Our list of phases has no other structure of this formula, so none was compared.", "Its gap is called direct or indirect in the zone of the magnetic cell, which is twice as large as the crystal's primitive cell and folds its bands.", "In our tests on ten oxides and oxychlorides of divalent Cu, the gap in r²SCAN with a U missed measured ones by 0.4 eV on average, and was from 1.0 too narrow to 0.4 too wide.", "r²SCAN+U can choose the wrong magnetic order, or give one to a crystal that really has none."], "caution": "Some of these results are doubtful; see the notes after them.", "values": {"formation_energy_eV_per_atom": -1.324, "energy_above_hull_meV_per_atom": 0, "band_gap_eV": 2.53, "gap_is_direct": false, "least_direct_gap_eV": 2.54, "density_g_per_cm3": 2.92, "volume_Å3_per_atom": 13.64, "magnetic_order": "antiferromagnetic", "kind_of_order_is_decided_in_this_method": true, "net_moment_μB_per_formula_unit": 0.0, "dimensions_of_bonding": 3, "is_polar": false, "nearest_neighbours_Å": {"S–O": 1.43, "Cu–O": 1.95}, "neighbours": {"Cu1 and Cu2": "6 O (4 at 1.95 to 2.01 and 2 at 2.27 to 2.29 Å) [CuO₆ octahedron, uneven bonds]", "S1": "4 O at 1.43 to 1.64 Å", "S2": "4 O (1 at 1.43, 2 at 1.46 and 1 at 1.64 Å)", "O1, O3, O5 and O7": "1 S at 1.45 to 1.47 Å and 1 Cu at 1.95 to 2.01 Å (S–O–Cu 124 to 144°)", "O2 and O6": "1 S at 1.43 Å and 1 Cu at 2.27 to 2.29 Å (S–O–Cu 148 to 156°)", "O4": "2 S at 1.64 Å (120° apart)"}, "lowest_mixture_of_other_formulas": [{"formula": "CuSO4", "space_group": "Pnma", "share_of_atoms": 0.6, "formation_energy_eV_per_atom": -1.33, "structure_is_from": "the Materials Project"}, {"formula": "SO3", "space_group": "P2_1/c", "share_of_atoms": 0.4, "formation_energy_eV_per_atom": -1.228, "structure_is_from": "the Materials Project"}], "energy_above_that_mixture_meV_per_atom": -35}, "structure": {"cell": {"a": 5.021, "b": 6.792, "c": 8.188, "alpha": 88.44, "beta": 90.02, "gamma": 77.78}, "sites": [["Cu", "1a", 0, 0, 0], ["Cu", "1h", 0.5, 0.5, 0.5], ["S", "2i", 0.0433, 0.6339, 0.7404], ["S", "2i", 0.3723, 0.2469, 0.8142], ["O", "2i", 0.0804, 0.2036, 0.1556], ["O", "2i", 0.1466, 0.4678, 0.333], ["O", "2i", 0.1624, 0.1271, 0.8206], ["O", "2i", 0.2238, 0.4729, 0.871], ["O", "2i", 0.2446, 0.6913, 0.6296], ["O", "2i", 0.4145, 0.8069, 0.0668], ["O", "2i", 0.4542, 0.2683, 0.6454]], "relaxed_in": "r²SCAN+U (U = 3 eV on Cu)", "before_relaxation": {"source": "a guess, made by putting other elements into another crystal's structure, and relaxing or resizing it with learned potentials", "space_group": "P-1", "cell": {"a": 4.974, "b": 6.877, "c": 8.28, "alpha": 84.59, "beta": 88.69, "gamma": 75.39}, "sites": [["Cu", "1a", 0, 0, 0], ["Cu", "1h", 0.5, 0.5, 0.5], ["S", "2i", 0.0357, 0.6496, 0.731], ["S", "2i", 0.3753, 0.2574, 0.8243], ["O", "2i", 0.0851, 0.1845, 0.1745], ["O", "2i", 0.1526, 0.4525, 0.33], ["O", "2i", 0.159, 0.1465, 0.8303], ["O", "2i", 0.2305, 0.4853, 0.8678], ["O", "2i", 0.2386, 0.7002, 0.613], ["O", "2i", 0.4156, 0.8081, 0.0523], ["O", "2i", 0.4707, 0.2736, 0.6565]]}}, "notes_on_the_results": {"notes": ["DFT reaches this structure both by itself and after a learned potential has taken the relaxation's first steps. No distortion of lower symmetry was looked for, except any that an order of spins or orbitals brings, so the crystal may be unstable against one.", "Occupations of the d shells' natural orbitals, out of 1 for each spin, with U = 3 eV on Cu: Cu1, majority 1.00, 0.99 × 4 and minority 1.00 × 2, 0.99 × 2, 0.24; Cu2, majority 1.00 × 2, 0.99 × 3 and minority 1.00 × 3, 0.99, 0.24.", "The electrons with a U may settle in several states, and this is the lowest that a search found in this cell."]}, "run_times": {"relaxation_and_ground_state": ["The learned potential PET-MAD, first guess at the structure, which DFT may not use (20 atoms): 20 s on 4 vCPUs (AMD EPYC).", "r²SCAN+U single point, 25 runs (spin-polarised): from 7 s (20 atoms, 40 k-points) to 59 s (40 atoms, 90 k-points) on 16 vCPUs (AMD EPYC), summing to 7.6 min.", "r²SCAN+U single point (20 atoms, 36 k-points, light settings): 12 s on 4 vCPUs (AMD EPYC).", "r²SCAN+U search for the lowest filling of the orbitals, 3 runs (spin-polarised, light settings): from 31 s (20 atoms, 12 k-points) to 38 s (40 atoms, 6 k-points) on 4 vCPUs (AMD EPYC), summing to 1.7 min.", "r²SCAN+U relaxation, 2 runs (20 atoms, spin-polarised): 21 s (24 k-points, 9 steps) and 27 s (40 k-points, 10 steps) on 16 vCPUs (AMD EPYC).", "r²SCAN+U single point with band energies, 2 runs (40 atoms, 90 k-points, spin-polarised): 1.9 min (bands at 104 k-points) and 1.9 min (bands at 52 k-points) on 16 vCPUs (AMD EPYC).", "Together these used 3.4 vCPU-hours."]}}